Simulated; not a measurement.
{"formula": "K3LaTe2O9", "space_group": "P6_3/mmc", "property": "electric field gradients and quadrupole couplings", "method": {"name": "r²SCAN", "program": "dft", "known_error": "In our tests on 74 crystals, 83 quadrupole couplings of various elements lay typically 10% from the measured ones, and within 25% four times in five, though small ones can be far off."}, "notes": ["The gradients are for atoms at rest. Vzz is the tensor's principal value of largest size. A coupling is the size of eQVzz/h, for the isotope's tabulated quadrupole moment Q (Stone, IAEA, INDC(NDS)-0833, 2021). A site's number counts its element's sites in the structure's order.", "Spin–orbit coupling is left out, which can move the gradients at and beside Te. In our tests it moved some heavy elements' by next to nothing, and Bi's in Bi₂Se₃ by over half.", "The remaining notes are on the crystal's structure and ground state.", "The gap in r²SCAN is typically 20 to 30% too narrow, by our tests."], "structure": {"cell": {"a": 6.075, "c": 15.1}, "sites": [["K", "2b", 0, 0, 0.25], ["K", "4f", "1/3", "2/3", 0.1172], ["La", "2a", 0, 0, 0], ["Te", "4f", "1/3", "2/3", 0.6561], ["O", "6h", 0.5288, 0.0576, 0.25], ["O", "12k", 0.1794, 0.3588, 0.5946]], "relaxed_in": "r²SCAN", "starting_structure": "a measured one from the Crystallography Open Database"}, "values": {"sites": {"K1": {"Vzz_1e21_V_per_m2": 0.42, "asymmetry": 0.0, "isotope": "39K", "quadrupole_coupling_size_MHz": 0.619, "highest_NQR_line_MHz": 0.31}, "K2": {"Vzz_1e21_V_per_m2": 0.61, "asymmetry": 0.0, "isotope": "39K", "quadrupole_coupling_size_MHz": 0.89, "highest_NQR_line_MHz": 0.445}, "La": {"Vzz_1e21_V_per_m2": -2.73, "asymmetry": 0.0, "Vzz_axis": "along c", "isotope": "139La", "quadrupole_coupling_size_MHz": 13.6, "highest_NQR_line_MHz": 2.91}, "Te": {"Vzz_1e21_V_per_m2": 3.61, "asymmetry": 0.0}, "O1": {"Vzz_1e21_V_per_m2": -11.7, "asymmetry": 0.61, "isotope": "17O", "quadrupole_coupling_size_MHz": 7.22, "highest_NQR_line_MHz": 2.04}, "O2": {"Vzz_1e21_V_per_m2": 12.0, "asymmetry": 0.07, "isotope": "17O", "quadrupole_coupling_size_MHz": 7.4, "highest_NQR_line_MHz": 2.22}}}, "ground_state": {"method": "r²SCAN", "program": "dft", "energy_above_hull_meV_per_atom": 0, "magnetic_order": "none"}, "run_times": {"this_property": ["r²SCAN single point with electric field gradients (30 atoms, 108 k-points): 22 s on 4 vCPUs (AMD EPYC)."]}}